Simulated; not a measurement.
{"film": "amorphous InGaZnO₄", "defect": "an oxygen vacancy", "method": "Plane-wave PAW DFT in VASP 6.6.1, with the potentials In_d, Ga_d_GW, Zn, O and H, at 450 eV, in a periodic amorphous cell of about 72 metal atoms, made self-consistent at the one k-point (¼, ¼, ¼). Each run begins with a rough one in PBEsol, which in a charged cell gives a BRMIX warning, as it starts from neutral atoms. Every run is a single point at a structure that r²SCAN relaxed in our DFT code, in a cell that a learned potential had quenched. A defect's structure is a minimum from a search about one site. It needn't be the lowest there, nor its charge the stable one. The cell has one defect for about 100 O, and a uniform background cancels any charge. Its O are matched to the perfect film's by the least movement, which also names any vacant site, and a distance from the defect is from the nearest of that site and its H. r²SCAN and LAK are meta-GGAs, and HSE06 is a screened hybrid. A quadrupole coupling, as NMR sees it, is C_Q = eQV_zz/h, where V_zz is the largest principal value in size of the electric field gradient at the nucleus, with the atoms at rest and no spin. η is that tensor's asymmetry, from 0 to 1, and near 1 the sign of C_Q means little. Q is 2.85783 for ²H, −25.58 for ¹⁷O, 772 for ¹¹⁵In, 107 for ⁷¹Ga and 122 for ⁶⁷Zn, in mb (Pyykkö, Mol. Phys. 116, 1328, 2018), the last good to 8%. The cores are frozen, so their polarisation is left out. The atoms described are any H, any hydroxyl's O, the nearest metal to any H on metal and, where electrons are trapped, the nearby metal or pair of metals whose spheres gain most s electrons in r²SCAN. Beside an H, those must also match the metals that hold the electrons in our DFT code. If that leaves no O or no metal, the most changed one is added, which is that within 4 Å whose 1s level the defect moves most, up or down. In, Ga and Zn count as bonded to O within 2.65, 2.35 and 2.5 Å, and to H within 2.45, 2.2 and 2.25, and H to O within 1.3.", "film's_making": "The film is modelled by 8 cubic, periodic and stoichiometric cells of 168 atoms, with no surface and no hydrogen of their own. A learned potential cooled each from a melt, at 10 K/ps from 1,900 to 700 K, at no pressure. r²SCAN relaxed the cells to zero pressure, though a cube keeps a shear stress of about 1 GPa, and aged them: it put a vacancy (neutral, and +2) or a proton at each O, or a hydride beside each metal atom, relaxed, undid that and relaxed again, and kept any form that was over 0.04 eV lower with no O–O or metal–metal bond. A wider search can still find lower ones. A sputtered or ALD film isn't made so, and its structure may differ.", "known_errors": "Against PySCF's r²SCAN with all electrons in 11 small molecules, the gradients at In, Ga and Zn were on average 10 to 12% too small with the usual potentials, and 2 to 4% with semicore ones, which free the next s and p shells. With either they were about 4% too small at O, and 3% too large at H. In four cells of amorphous InGaZnO₄, semicore potentials raised In's by 10%, Ga's by 9% and Zn's by 4%. No value here is corrected for that. In five defects' cells with the usual potentials, a cutoff of 600 eV or four k-points moved an element's in r²SCAN by under 1% on average. No larger cell was tried, and no second code has repeated a film.", "lab_check": "Against seven measured couplings of Zn, Ga and O in crystalline oxides and hydroxides, r²SCAN's median miss was 20%, which misses our bar of 15%, LAK's 20% and HSE06's 18%. r²SCAN's were 20 to 26% too small at three Ga, 43% at the one Zn, and up to 17% too large at three O. With semicore potentials, which we tried afterwards, its median miss was 18%. We found none at In or H, or in a film.", "series": "Quadrupole couplings: oxygen vacancies in amorphous InGaZnO₄", "cell": {"name": "cell 2, site 134", "atoms_with_no_defect": "In24 Ga24 Zn24 O96", "side_Å": 12.93, "film's_density_g/cm³": 5.84}, "charge": "0", "metals_about_the_vacant_site_in_the_perfect_film": "In3Zn", "atoms_within_4_Å_of_the_defect_or_described_below,_by_their_numbers_in_this_cell,_xyz_in_Å": "the vacant site: 0.00 0.00 0.00; In 16: -0.41 1.23 -0.20; In 0: -1.42 -1.34 -0.87; Zn 54: 1.63 -0.56 -1.37; O 88: 0.90 1.81 1.40; O 80: 0.68 -2.28 -0.80; O 106: 0.79 1.28 -2.02; In 9: 0.84 0.15 2.78; O 133: 1.76 -1.39 1.89; O 151: -2.88 -0.31 0.44; Ga 45: 0.75 -2.67 1.02; O 90: -1.08 -2.43 1.31; O 156: -1.24 0.37 2.79; O 96: -2.14 2.00 -1.13; O 161: 3.14 0.18 -0.46; O 81: -1.67 -0.63 -3.06; Zn 70: -0.42 0.91 -3.47; In 22: 3.01 1.81 0.92; In 14: -2.59 -1.19 2.44; Ga 46: -3.71 0.97 -0.60", "about_this_form": ["In r²SCAN this form's highest filled level lies 0.3 to 0.7 eV under the conduction edge. "], "nuclei": [{"nucleus": "¹⁷O of atom 106", "is": "the most changed O within 4 Å", "neighbours_(and_how_many_O_each_metal_has)": "Ga at 1.91 Å (4 O), Zn at 1.93 Å (4 O), Zn at 2.13 Å (4 O), In at 2.18 Å (3 O)", "from_the_defect_Å": 2.52, "in_the_perfect_film": "Ga at 1.87 Å (4 O), Zn at 1.90 Å (4 O), In at 2.10 Å (5 O)", "moved_from_there_Å": 0.34, "in_the_perfect_film_in_r²SCAN": {"C_Q_MHz": 3.46, "η": 0.22}, "C_Q_MHz": {"r²SCAN": 2.16, "LAK": 2.03, "HSE06": 2.18}, "η": {"r²SCAN": 0.71, "LAK": 0.67, "HSE06": 0.67}}, {"nucleus": "¹¹⁵In of atom 16", "is": "a metal with a share of the trapped electrons", "neighbours": "O at 2.11, 2.15 and 2.18 Å; nearest metal In at 2.84 Å", "from_the_defect_Å": 1.31, "in_the_perfect_film": "O at 2.10, 2.10, 2.13, 2.15 and 2.20 Å; nearest metal In at 3.24 Å", "moved_from_there_Å": 0.92, "s_electrons_gained_in_r²SCAN": 0.17, "in_the_perfect_film_in_r²SCAN": {"C_Q_MHz": 188, "η": 0.68}, "C_Q_MHz": {"r²SCAN": 162, "LAK": 169, "HSE06": 174}, "η": {"r²SCAN": 0.94, "LAK": 0.68, "HSE06": 0.79}}, {"nucleus": "¹¹⁵In of atom 0", "is": "a metal with a share of the trapped electrons", "neighbours": "O at 2.05, 2.22, 2.31, 2.32 and 2.47 Å; nearest metal In at 2.84 Å", "from_the_defect_Å": 2.14, "in_the_perfect_film": "O at 2.06, 2.11, 2.14, 2.27, 2.33 and 2.54 Å; nearest metal Zn at 3.08 Å", "moved_from_there_Å": 0.06, "s_electrons_gained_in_r²SCAN": 0.09, "in_the_perfect_film_in_r²SCAN": {"C_Q_MHz": -295, "η": 0.78}, "C_Q_MHz": {"r²SCAN": -342, "LAK": -355, "HSE06": -364}, "η": {"r²SCAN": 0.45, "LAK": 0.42, "HSE06": 0.44}}], "other_atoms_within_4_Å": {"columns": "the atom (and its neighbours), its distance from the defect in Å, C_Q in MHz in the perfect film in r²SCAN, the same here in r²SCAN, LAK and HSE06, and η here in r²SCAN", "rows": ["Zn 54 (4 O) 2.20 33.0 -18.0 -18.0 -18.3 0.22", "O 88 (In4) 2.46 -1.70 -2.02 -1.98 -2.09 0.65", "O 80 (InGaZn2) 2.52 -2.81 -2.19 -2.08 -2.32 0.84", "In 9 (5 O) 2.91 -307 -310 -307 -330 0.15", "O 133 (InGaZn) 2.93 5.10 4.87 4.55 5.07 0.81", "O 151 (In2Ga) 2.93 5.28 5.19 4.94 5.41 0.72", "Ga 45 (4 O) 2.95 -15.2 -13.9 -13.8 -14.5 0.38", "O 90 (In3Ga) 2.97 3.67 3.21 3.01 3.40 0.84", "O 156 (In3) 3.08 4.95 4.68 4.27 4.97 0.16", "O 96 (InGa2) 3.13 5.18 5.63 5.26 5.82 0.51", "O 161 (InGaZn) 3.18 4.81 4.76 4.43 4.92 0.39", "O 81 (In2GaZn) 3.54 2.31 1.70 1.62 1.70 0.71", "Zn 70 (4 O) 3.61 -17.5 -11.5 -11.7 -11.9 0.99", "In 22 (6 O) 3.63 195 161 158 167 0.80", "In 14 (6 O) 3.75 196 229 226 239 0.12", "Ga 46 (5 O) 3.88 -21.8 -22.8 -23.1 -23.9 0.55"]}, "run_times": ["r²SCAN ground state, with core levels and field gradients, in VASP, 2 runs (167 to 168 atoms): 548 to 1,333 s each on 16 vCPUs (AMD EPYC, Intel Xeon).", "LAK ground state, with core levels and field gradients, in VASP (167 atoms): 967 s on 16 vCPUs (AMD EPYC).", "HSE06 ground state, with core levels and field gradients, in VASP (167 atoms): 2,962 s on 16 vCPUs (AMD EPYC)."]}